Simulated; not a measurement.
{"formula": "BaCaMgAsP", "space_group": "Cmc2_1", "property": "self-trapping of a carrier as a small polaron", "of": {"carrier": "electron"}, "method": {"name": "r²SCAN+rVV10 supercell at one k-point, searched from several distortions in PBEsol, with the carrier's self-interaction avoided by taking its energy from an orbital of the distorted, neutral cell and its forces from a run with a twentieth of it", "program": "VASP 6.6.1, with our DFT code for the permittivities", "known_error": "In 34 cases in oxides and halides, of which only three were free holes, it agreed with measurement on whether a carrier traps itself."}, "notes": ["A starting distortion around a single atom was calculated for Ba and Ca, and for no other element.", "Only a few of the crystal's bonds and sites were distorted, so a trap elsewhere isn't ruled out."], "caution": "The crystal's structure or ground state is in some doubt; see the notes after the results.", "values": {"trapping_energy_eV": 0.0}, "structure": {"cell": {"a": 4.394, "b": 17.381, "c": 7.118}, "sites": [["Ba", "4a", 0, 0.2018, 0], ["Ca", "4a", 0, 0.0287, 0.309], ["Mg", "4a", 0, 0.4066, 0.1412], ["As", "4a", 0, 0.4443, 0.5171], ["P", "4a", 0, 0.1613, 0.5511]], "relaxed_in": "r²SCAN+rVV10", "starting_structure": "a calculated one from the Open Quantum Materials Database"}, "ground_state": {"method": "r²SCAN+rVV10", "program": "our DFT code", "energy_above_hull_meV_per_atom": 4, "magnetic_order": "none"}, "notes_on_the_results": {"notes": ["The supercell has 50 atoms, and its images lie 11.3 Å apart. In that cell, at one mean-value k-point, away from Γ, VASP relaxed two starting distortions with PBEsol, in which none bound the electron, and then the likeliest of them with r²SCAN+rVV10. In r²SCAN+rVV10, at that k-point, the undistorted cell's lowest empty orbital is 55% on Ba, 24% on Ca, 9% on As, 6% on P and 6% on Mg, counting only what lies within spheres about the atoms, which would miss much of it if it is s-like.", "No self-trapped electron was found. From the likeliest starting structure it spread too far to count as localised in both functionals, even when the forces that it exerts on the atoms were artificially increased. So the trapping energy is given as 0. A large polaron, wider than the cell, isn't ruled out.", "The remaining notes are on the crystal's structure and ground state.", "At its size, the gap in r²SCAN+rVV10 is typically 20 to 40% too narrow, by our tests, and can be under half the real one."]}, "run_times": {"this_property": ["Our DFT code, r²SCAN single point, 2 runs (10 atoms): 15 s (40 k-points) and 27 s (162 k-points) on 4 vCPUs (AMD EPYC).", "Our DFT code, r²SCAN single point with band energies, 2 runs (10 atoms, 40 k-points): 12 s (bands at 8 k-points) and 29 s (bands at 63 k-points) on 4 vCPUs (AMD EPYC).", "Our DFT code, r²SCAN DFPT Γ-point phonons, permittivity and Born charges with their ground state (10 atoms, 120 k-points, further k-points of its own for the field's response): 2.9 min on 16 vCPUs (Intel Xeon)."]}}